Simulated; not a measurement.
{"film": "W", "face": "W(110)", "precursor": "WBr5", "co_reactants": ["NH3", "H2"], "about": "A calculated cycle of thermal atomic layer deposition (ALD), in growth on one face of the film itself, so it says nothing of nucleation on another material. Its values are calculated, and use a measurement only where they say so. The precursor and the process may never have been tried, and volatility wasn't calculated. * marks an adsorbed species, (g) a gas and (s) a solid. Formulas show which atoms are joined, and no multiple bonds.", "caveat": "In rev-vdW-DF2's tests of this slab with Cl, CO and an adatom, a finer k-mesh than the energies' moved an energy of adsorption by up to 0.04 eV (2.1%), a wider cell (where the site was the same) by 0.010 eV (0.5%), and more held layers by 0.02 eV (0.8%), where the percentages are of those energies' mean size.", "series": ["Thermal ALD on W(110) with NH3 and then H2, in which the metal's precursor changes", "Thermal ALD on W(110) from WBr5, in which the co-reactant changes", "Thermal ALD from WBr5 and NH3 and then H2, in which the film or its face changes"], "conditions": "WBr5 at 10 Pa for 2 s, then NH3 at 100 Pa for 10 s, then H2 at 100 Pa for 10 s, each followed by 5 s in vacuum.", "method": {"slab": "The slab was cut from the crystal at rev-vdW-DF2's lattice (a = 3.172 Å), and is 6.7 Å thick, with its lowest 50% of atoms held.", "dft": "Plane-wave PAW DFT in our DFT code. Each adsorbed fragment and each step was calculated alone on a slab about 11 to 14 Å wide. Learned potentials proposed poses and paths, and rev-vdW-DF2 gave the structures and the adsorbates' harmonic vibrations. r²SCAN+rVV10, optB88-vdW and RPBE are single points on those. optB88-vdW is close kin to rev-vdW-DF2, so their agreement shows little. RPBE has no dispersion, and can leave a molecule unbound on those structures, which acts as a false barrier to its landing, so its kinetics means little for bulky precursors.", "network": "The steps were listed by rule: the loss of each ligand, the scissions of small fragments, chosen transfers of H and of ligands, and the ways to volatile products. A step outside that list may be faster. A metal complex or silane that any of our cycles doses is taken only in the pose in which it lands, even where a step makes it on the face. Some have a form that is lower by 0.2 to about 2 eV, so such a step can be far too slow.", "rates": "Harmonic transition-state theory, on the adsorbates' own modes less a saddle's lowest, with those under 50 cm⁻¹ raised to that, and ideal gases with their full entropy. There's no tunnelling, and equivalent paths count once. Diffusion and a molecule's landing in its adsorbed state are assumed to have no barrier. An atom joins or leaves a solid, with no barrier, as a bare adatom. On a flat face a lone one usually lies well above the solid, so the last ligand may leave more easily at a real step or island. A metal atom can also do so with one of the face's O, as at a kink, and in a further run with one halogen. Either can give etching, which may or may not be real. Where DFT's layers of a compound film's own elements, or of Al or Zn, gather into islands, atoms also pass straight between those and the solids, which can speed etching as well as growth, though a step's values are a lone adatom's. Other atoms first have to leave theirs.", "simulation": "Our own mean-field rate equations, with 15 sites a nm² and nothing fitted to measurements, ran from the clean face for up to 100 cycles. Residues can go on building up for thousands, so even a growth that isn't marked as still changing may later fall, or stop. By-products never return, one with a metal, Si or B but no C or H leaves no faster than its vapour pressure in that functional allows (where it isn't also a reactant, and the calculated solids and 100 Pa of O2 can make it up; RPBE's is often many powers of ten above the others', and can give false etching), and the face keeps its structure. In a cycle, residues stay on top and block the face, and a solid that their chemical potentials favour is only noted. The precursor was also run by itself, on the steps that all its cycles on this face share, and once more with its metal's carbides, nitrides, oxides and phosphides free to grow and one atomic layer of the film within reach. Any carbon of its own can also become graphite, with no barrier, in a third such run, and in no other. In those three its own O, and its N except on a nitride, are crowded as its other fragments are. No other solid has a surface of its own, so the model can miss the growth of an oxide that ends a real window. The cycles ended sooner only where they repeated exactly, or were very slow to integrate. Any others are marked as still changing if their deposit varied by over 5% plus 0.005 atoms a nm² in the last 30, unless they swing. A swing's mean can depend on the time steps. Bare foreign adatoms that are under 1e-20 a site name no solid, unless the face also holds islands of them, or bare carbon chains. A gas whose solids weren't calculated is assumed to have another halide's vapour pressure: WBr3 takes WCl3's and WBr4 takes WCl4's. In rev-vdW-DF2 at 300 °C, 37 pairs of one metal's like chlorides, bromides and iodides, of which at least one was under 100 Pa, differed by a mean 0.8 powers of ten (6% of the free energy of vaporisation), and Mo's and Rh's fluorides by up to 4.", "crowding": "A fragment's binding weakens as in DFT's layers of it, or of one with the same two or more atoms other than H, and steeply beyond the densest, which a small cell can make too sharp for a large ligand. Any other, and NH3, is raised by the layer's spreading pressure times its van der Waals footprint, and if it's volatile by at most its binding. Any attraction in DFT's layers is left out, unless single atoms gather into islands. A gas with a calculated vapour pressure counts as volatile above 1e-4 Pa, a sharp switch that can itself start or stop the growth. Only this cycle's own layers lend their curves, so another cycle on this face may crowd the same fragment differently. A molecule that may lie on top of the layer takes almost no room, so one that evaporates slowly can pile up past a layer. A metal complex's saddle is raised as its reactants are, and any other by the mean of its two sides. There are no hydrogen bonds between unlike species, so NH3 and H2O are hindered too much. In 5678 of our rev-vdW-DF2 calculations of a fragment or a saddle in a layer of another, made after this rule was chosen, the mean rise was 0.52 eV, and 0.80 eV by this rule, whose mean error was 0.50 eV (77% of the rises' mean size). 40% of those layers were of O, CO, Cl or F, and 75% on pure metals. A full layer can jam, since a step's products need their whole size in it, which can give a false lack of growth. Growth can be very sensitive to those sizes: making one residue 7% smaller cut one cycle's a hundredfold, and giving fragments that differ only in H their own sizes, in place of one, moved some onsets by over 200 K, in several functionals alike. The model also assumes that H crowds only H, that bare metal atoms crowd only each other, that a co-reactant's own O, N, halogen, Si, B, Al or Zn species crowd only each other (but for O beside a halide or oxide precursor), and that all the rest crowd each other. In DFT's layers those groups do crowd each other. The assumption stands in for a real layer's defects and for reactions on top of it, so the groups' amounts can add up to more than a real face holds. One further run has a single group."}, "checks_against_measurements": ["This model missed our pass mark against published processes (70% of each outcome right, and temperatures within 50 K, better than guessing their median and 75% in order). So did an earlier version, whose cases guided its changes. It ran at its own doses, on flat faces, and is fitted to no case, but wasn't built blind to any. Growth counted, self-limited or not, at any temperature that the paper tried, unless one foreign solid stayed favoured. The figures are rev-vdW-DF2's. Its new cases are too few for a pass. Of 6 processes that grew the metal, it grew it in 3, but all of those are just old cases with one more dose. In 6 that grew an oxide or a nitride, it grew no metal, but nothing else either. For 7 precursors, its temperatures of decomposition were a mean 219 K from the published ones (42% of the absolute temperature; +162 K with its sign), or 120 K (23%; +40 K) if their carbon can become graphite, against 85 K for guessing their median. Many of the published ones are only upper bounds, and one is disputed. On the old cases, which are no test of the changes, it grew the metal in 19 of the 24 that did (RPBE in 4, and rev-vdW-DF2 in 2 if every adsorbate crowds every other), and wrongly in 3 of the 11 that didn't. It was off by 78 K (16%; +58 K) in 18 lowest reported temperatures of growth, against 47 K for guessing, and by 267 K (50%; +255 K) in 8 of decomposition, or 126 K (24%; +37 K) with graphite, against 86 K. Temperatures outside 50 to 650 °C count as those ends, and without graphite 9 of the 15 precursors didn't decompose below 650 °C. Most of the processes that grew the metal burn the ligands of Ru, Rh or Ir, and none confirms the model's growth from a chloride, or of a silicide or an aluminide.", "The model also missed our pass mark on published processes for Co, Cu, Ni, Pt, W and four nitrides, with no silicide or aluminide among them. They were listed beforehand, but the model was then changed after runs on closely related cycles, and a few weren't calculated. In rev-vdW-DF2 it grew the metal in 13 of 15 that did (7 if every adsorbate crowds every other, and 4 in RPBE), though two of those were only a Cu precursor's own decomposition. The count stayed at 13 until more of nitrogen's steps were added, which made it 14, but that came after these results had been seen, so the gain is no test. It grew the metal in just 2 of 12 more that had been set aside as poorer tests. It grew a conducting nitride in 2 of 10 that did, and only from 450 °C. Of 28 that gave an oxide, another nitride or nothing, it wrongly grew the conductor in 11 (4 with that crowding), and nothing in 14. With O₂ or O₃ as the only co-reactant, all 12 processes of Co, Cu, Ni and W really gave oxides, but it gave the metal in 7. It was off by a mean 122 K (23% of the absolute temperature; +89 K with its sign) in 11 lowest reported temperatures of growth, most of all on the nitrides, against 79 K for guessing their median. In 11 temperatures of decomposition, many only bounds and none on Cu or Ni, it was off by 264 K (51%; +264 K), or 135 K (26%; +84 K) with graphite, against 66 K. Those figures count as 650 °C the 2 that didn't grow below that, and the 7 that didn't decompose (1 with graphite).", "Against the tabulated enthalpies of 26 whole reactions of 12 precursors (halides, carbonyls and RuO₄), for each molecule of precursor, the mean absolute error was 1.57 eV (47% of the mean size) in rev-vdW-DF2, 1.59 (47%) in r²SCAN+rVV10, 1.94 (57%) in optB88-vdW and 1.76 (52%) in RPBE. Every one was too far uphill in every method, so the methods' spread doesn't show this error. VASP repeated three of them in all but RPBE, and was a further 0.05 to 0.36 eV uphill (2% to 13% of the error). In rev-vdW-DF2, 93 differences between them of over 0.3 eV (5.1 on average) were 15% off, and 95% had the right sign. So rev-vdW-DF2 missed our pass mark (0.5 eV and 15%). For 3 that burn two precursors' ligands, the mean absolute error was 5.53 eV (8.9% of the mean size) in rev-vdW-DF2, 4.46 (7.1%) in r²SCAN+rVV10, 5.67 (9.1%) in optB88-vdW and 4.88 (7.8%) in RPBE. So rev-vdW-DF2 missed our pass mark (the same).", "Against 15 barriers of small molecules on Ru, Rh, Ir and NiAl, derived from measurements (three are those of functionals that match molecular beams, one of them RPBE), the mean absolute error was 0.41 eV (46% of the mean size) in rev-vdW-DF2, 0.50 (55%) in r²SCAN+rVV10, 0.35 (39%) in optB88-vdW and 0.16 (18%) in RPBE. On average rev-vdW-DF2 put the 7 from the gas 0.56 eV (77%) too low, the 5 splittings on the surface 0.29 eV (31%) too low and the 3 recombinations 0.28 eV (22%) too high. In rev-vdW-DF2, 29 differences between them of over 0.2 eV (0.87 on average) were 58% off, and 86% had the right sign. So rev-vdW-DF2 missed our pass mark (0.2 eV and 25%, with differences under 50% off and 85% right in sign). RPBE met it. Trends between faces are barely tested. No measured case had a halogen, a precursor or a large ligand, or was on Mo or a silicide.", "Against 9 binding energies of H, O and small molecules on Ru, Rh and Ir, derived from measurements, the mean absolute error was 0.33 eV (29% of the mean size) in rev-vdW-DF2, 0.49 (43%) in r²SCAN+rVV10, 0.33 (29%) in optB88-vdW and 0.29 (25%) in RPBE. In rev-vdW-DF2, all of them were too strong. RPBE's error is mostly that of NH₃ and two alkanes, which it binds too weakly or not at all. In rev-vdW-DF2, 7 differences between them of over 0.2 eV (0.61 on average) were 25% off, and 100% had the right sign. So rev-vdW-DF2 missed our pass mark (0.2 eV and 25%, with differences under 50% off and 85% right in sign). Trends between faces are barely tested. No measured case had a halogen, a precursor or a large ligand, or was on Mo or a compound."], "this_network": {"fragments": 21, "steps": {"with a saddle": 26, "with an estimated top": 1, "dropped, since a fragment of theirs falls apart by itself": 3, "left out for want of a value": 1}, "layers": 6, "left_out": ["H2* + Br* → HBr* + H*"]}, "how_steps_are_given": "Each functional's list is the reaction energy and the barrier (electronic, in eV), and log10 of the rate constant per second at 200, 300 and 400 °C. All are for the bare face, and count from reactants that lie apart, so crowding changes them. A rate is the constant times each reactant's coverage, and a landing's is for one site at its dose's pressure. The bonds and the prefactor are rev-vdW-DF2's, and the prefactor goes with the electronic barrier at 300 °C. The lists of fastest steps rank only scissions, chosen transfers and desorption, and not additions or most other reverse steps, which may be faster.", "cycle": {"simulation": "rev-vdW-DF2's at 400 °C", "outcome": "self-limited growth", "its last cycle's balance for each W atom, to two figures, without traces but with side reactions, which an endless supply of gas can make huge": "12000 WBr5(g) + 250 NH3(g) → W(s) + 12000 WBr4(g) + 5900 Br2(g) + 370 H2(g) + 120 N2(g) + 8.8 HBr(g) + 1.5 Br(g)", "doubt": "For its gases to leave at 400 °C, the model's crowding has to weaken their binding: WBr4's by at least 3.2 eV, Br2's by at least 3.0 eV and Br's by at least 1.8 eV. On a real face they may stay, or react in another way.", "route": "One closed route along that cycle's net flows, for one unit of W. Others run beside it, so its net reaction needn't be the balance. On balance this route takes up no NH3.", "net": {"reaction": "WBr5(g) + 5/2 H2(g) → W(s) + 5 HBr(g)", "electronic energy, and free energy at 200, 300 and 400 °C with each gas at 1 bar, in eV": {"rev-vdW-DF2": [0.91, -0.2, -0.42, -0.63], "r²SCAN+rVV10": [0.99, -0.12, -0.34, -0.55], "optB88-vdW": [1.3, 0.18, -0.04, -0.25], "RPBE": [0.76, -0.36, -0.58, -0.79]}, "agreement": "The functionals agree on the sign at 300 °C, where they differ by up to 0.54 eV, or 157% of its mean size.", "by_other_methods": {"about": "Enthalpy at 298 K, partly from measurement. The gases and the solid's free atoms are in each method, in Gaussians, with rev-vdW-DF2's vibrations. The atoms condense by their elements' measured enthalpies of sublimation (CRC Handbook, 2000), and a compound forms from its elements in rev-vdW-DF2. It has no spin–orbit coupling, whose lowering of a heavy atom would put deposition further downhill. No rate or simulation uses it. Against the tabulated enthalpies of 12 reductions of gaseous halides and oxides by H₂, the mean absolute error was 0.46 eV (20% of the mean size) in ωB97M-V, 0.55 (23%) in ωB97M(2) and 0.35 (15%) in CCSD(T). So ωB97M-V missed our pass mark (0.5 eV and 15%). On the 26 reactions by which the slabs' methods were checked, the mean absolute error was 0.72 eV (21% of the mean size) in ωB97M-V, 0.85 (25%) in ωB97M(2) and 0.32 (9.4%) in CCSD(T). On the 3 that burn ligands, the mean absolute error was 1.68 eV (2.7% of the mean size) in ωB97M-V, 1.68 (2.7%) in ωB97M(2) and 0.32 (2.1%) in CCSD(T) (on the 1 that gave a value). No scored case had Rh or Ir.", "enthalpy_at_25_°C_eV": {"CCSD(T)": 0.2, "ωB97M-V": -0.21, "ωB97M(2)": 0.66}}}, "doses": [{"dose": "WBr5", "sum": "WBr5(g) → W(s) + 5 Br*", "steps": [{"step": "WBr5(g) → WBr5*", "rev-vdW-DF2": [-6.15, 0.0, 3.5, 3.5, 3.4], "r²SCAN+rVV10": [-6.75, 0.0, 3.5, 3.5, 3.4], "optB88-vdW": [-5.93, 0.0, 3.5, 3.5, 3.4], "RPBE": [-3.9, 0.0, 3.5, 3.5, 3.4]}, {"step": "WBr5* → WBr4* + Br*", "note": "In DFT further bonds parted beyond its top.", "rev-vdW-DF2": [-1.13, 0.02, 12.1, 12.1, 12.1], "r²SCAN+rVV10": [-1.24, 0.02, 12.1, 12.1, 12.1], "optB88-vdW": [-1.11, 0.03, 12.0, 12.0, 12.1], "RPBE": [-1.01, 0.05, 11.8, 11.9, 12.0], "bonds_at_the_saddle": "W–Br 2.79 Å", "log10_prefactor": 12.3}, {"step": "WBr4* → WBr2* + 2 Br*", "note": "No minimum was found for WBr3*, whose pieces stand for it.", "rev-vdW-DF2": [-1.42, 0.15, 10.9, 11.2, 11.4], "r²SCAN+rVV10": [-1.48, 0.18, 10.6, 10.9, 11.2], "optB88-vdW": [-1.41, 0.14, 11.0, 11.2, 11.4], "RPBE": [-1.63, 0.13, 11.1, 11.3, 11.5], "bonds_at_the_saddle": "W–Br 3.33 Å", "log10_prefactor": 12.5}, {"step": "WBr2* → WBr* + Br*", "rev-vdW-DF2": [0.02, 0.46, 7.9, 8.7, 9.3], "r²SCAN+rVV10": [-0.11, 0.44, 8.1, 8.9, 9.5], "optB88-vdW": [0.03, 0.49, 7.5, 8.4, 9.1], "RPBE": [-0.17, 0.55, 7.0, 8.0, 8.7], "bonds_at_the_saddle": "W–Br 2.93 Å", "log10_prefactor": 12.8}, {"step": "WBr* → W* + Br*", "rev-vdW-DF2": [-0.19, 0.23, 10.0, 10.4, 10.7], "r²SCAN+rVV10": [-0.2, 0.29, 9.4, 9.9, 10.3], "optB88-vdW": [-0.12, 0.26, 9.7, 10.2, 10.5], "RPBE": [0.14, 0.54, 6.8, 7.7, 8.4], "bonds_at_the_saddle": "W–Br 2.94 Å", "log10_prefactor": 12.5}, {"step": "W* → W(s)", "reaction_energy_eV": {"rev-vdW-DF2": -1.3, "r²SCAN+rVV10": -1.36, "optB88-vdW": -1.22, "RPBE": -1.2}}]}, {"dose": "H2", "sum": "5/2 H2(g) + 5 Br* → 5 HBr(g)", "steps": [{"step": "H2(g) → H2*", "times": "5/2", "rev-vdW-DF2": [-0.43, 0.0, 5.8, 5.7, 5.7], "r²SCAN+rVV10": [-0.58, 0.0, 5.8, 5.7, 5.7], "optB88-vdW": [-0.37, 0.0, 5.8, 5.7, 5.7], "RPBE": [-0.25, 0.0, 5.8, 5.7, 5.7]}, {"step": "H2* → 2 H*", "times": "5/2", "rev-vdW-DF2": [-1.03, 0.04, 13.0, 13.1, 13.0], "r²SCAN+rVV10": [-1.21, 0.02, 13.0, 13.1, 13.1], "optB88-vdW": [-1.0, 0.06, 12.9, 12.9, 12.9], "RPBE": [-1.01, 0.05, 13.0, 13.0, 13.0], "bonds_at_the_saddle": "H–H 1.05 Å", "log10_prefactor": 13.4}, {"step": "Br* + H* → HBr*", "times": "5", "rev-vdW-DF2": [2.5, 2.52, -13.0, -8.4, -5.1], "r²SCAN+rVV10": [2.79, 2.8, -16.0, -10.8, -7.1], "optB88-vdW": [2.44, 2.51, -12.9, -8.2, -5.0], "RPBE": [2.34, 2.49, -12.7, -8.1, -4.8], "bonds_at_the_saddle": "Br–H 1.53 Å", "log10_prefactor": 13.8}, {"step": "HBr* → HBr(g)", "times": "5", "rev-vdW-DF2": [0.45, 0.45, 10.1, 10.8, 11.3], "r²SCAN+rVV10": [0.53, 0.53, 9.3, 10.1, 10.7], "optB88-vdW": [0.45, 0.45, 10.0, 10.7, 11.2], "RPBE": [0.0, 0.0, 13.0, 13.1, 13.1], "log10_prefactor": 14.7}]}]}, "competing_reactions": {"fastest_steps_of_each_reactant_and_ligand": {"WBr5*": [{"step": "WBr5* → WBr2* + 3 Br*, with no saddle by assumption", "note": "Many starts of WBr5* fell apart as they relaxed on the learned potential PET-MAD, so the simulation lets it split and rejoin with no saddle, beside any path that has one. DFT didn't test that.", "reaction_energy_eV": {"rev-vdW-DF2": -2.55, "r²SCAN+rVV10": -2.72, "optB88-vdW": -2.51, "RPBE": -2.64}}, {"step": "WBr5* → WBr4* + Br*", "values": "as above"}, {"step": "WBr5* → WBr5(g)", "rev-vdW-DF2": [6.15, 6.15, -46.5, -35.2, -27.4], "r²SCAN+rVV10": [6.75, 6.75, -52.9, -40.5, -31.9], "optB88-vdW": [5.93, 5.93, -44.2, -33.3, -25.8], "RPBE": [3.9, 3.9, -22.5, -15.5, -10.6], "log10_prefactor": 18.8}], "NH3*": [{"step": "NH3* + N* → NH2* + NH*", "rev-vdW-DF2": [-0.66, 0.54, 7.7, 8.4, 8.9], "r²SCAN+rVV10": [-0.66, 0.58, 7.2, 8.0, 8.6], "optB88-vdW": [-0.64, 0.56, 7.4, 8.2, 8.7], "RPBE": [-0.48, 0.65, 6.5, 7.4, 8.1], "bonds_at_the_saddle": "N–H 1.23 Å, N–H 1.42 Å", "log10_prefactor": 13.1}, {"step": "NH3* → NH2* + H*", "rev-vdW-DF2": [-0.87, 0.86, 4.8, 6.1, 7.0], "r²SCAN+rVV10": [-1.01, 0.85, 4.9, 6.1, 7.0], "optB88-vdW": [-0.84, 0.92, 4.1, 5.5, 6.5], "RPBE": [-0.72, 1.0, 3.3, 4.8, 5.9], "bonds_at_the_saddle": "N–H 1.33 Å", "log10_prefactor": 13.6}, {"step": "NH3* → NH3(g)", "rev-vdW-DF2": [1.21, 1.21, 3.5, 5.5, 6.9], "r²SCAN+rVV10": [1.33, 1.33, 2.2, 4.4, 6.0], "optB88-vdW": [1.2, 1.2, 3.6, 5.6, 7.0], "RPBE": [0.76, 0.76, 8.3, 9.5, 10.3], "log10_prefactor": 16.2}], "H2*": [{"step": "H2* → 2 H*", "values": "as above"}, {"step": "H2* → H2(g)", "rev-vdW-DF2": [0.43, 0.43, 10.3, 11.0, 11.5], "r²SCAN+rVV10": [0.58, 0.58, 8.8, 9.7, 10.4], "optB88-vdW": [0.37, 0.37, 11.0, 11.5, 11.9], "RPBE": [0.25, 0.25, 12.2, 12.6, 12.8], "log10_prefactor": 14.8}]}, "the_precursor_alone": {"about": "One dose and purge of the precursor on the clean face at 400 °C, in rev-vdW-DF2's simulation.", "gases_given_off_less_taken_up_per_nm2": {"WBr5(g)": -1800, "WBr4(g)": 1800, "Br2(g)": 890, "Br(g)": 0.23}, "left_on_each_nm2": {"Br*": 8.7}, "doubt": "For its gases to leave at 400 °C, the model's crowding has to weaken their binding: WBr4's by at least 3.2 eV, Br2's by at least 3.0 eV and Br's by at least 1.8 eV. On a real face they may stay, or react in another way.", "one_of_its_routes": "WBr5(g) → WBr4(g) + 1/2 Br2(g)", "steps": [{"step": "WBr5(g) → WBr5*", "values": "as above"}, {"step": "WBr5* → WBr4* + Br*", "values": "as above"}, {"step": "WBr4* → WBr4(g)", "rev-vdW-DF2": [5.88, 5.88, -43.3, -32.6, -25.1], "r²SCAN+rVV10": [6.17, 6.17, -46.4, -35.1, -27.2], "optB88-vdW": [5.68, 5.68, -41.2, -30.8, -23.6], "RPBE": [3.65, 3.65, -19.6, -13.0, -8.4], "log10_prefactor": 19.1}, {"step": "2 Br* → Br2(g)", "times": "1/2", "note": "No minimum was found for Br2*, whose pieces stand for it.", "rev-vdW-DF2": [5.32, 5.32, -40.1, -30.3, -23.5], "r²SCAN+rVV10": [5.9, 5.9, -46.3, -35.5, -27.9], "optB88-vdW": [5.25, 5.25, -39.3, -29.7, -23.0], "RPBE": [4.37, 4.37, -29.9, -22.0, -16.4], "log10_prefactor": 16.4}]}, "by_thermodynamics": {"about": "Each reactant's most favourable overall reaction by itself or with the film, whatever its rate, among the calculated solids and this network's gases, by rev-vdW-DF2's free energy at 300 °C.", "WBr5": "none", "NH3": {"reaction": "2 W(s) + NH3(g) → W2N(s) + 3/2 H2(g)", "electronic energy, and free energy at 200, 300 and 400 °C with each gas at 1 bar, in eV": {"rev-vdW-DF2": [0.04, -0.4, -0.43, -0.46], "r²SCAN+rVV10": [0.22, -0.22, -0.25, -0.29], "optB88-vdW": [-0.04, -0.48, -0.51, -0.54], "RPBE": [0.71, 0.27, 0.24, 0.21]}, "agreement": "The functionals disagree on the sign at 300 °C, where they differ by up to 0.75 eV, or 210% of its mean size."}, "H2": "none"}, "decomposition_in_the_gas": {"method": "Single points in Gaussian bases in our DFT code, on PBE0-D3(BJ) structures, for the single steps that a search with the learned potential OrbMol-v2 found likeliest. Saddles have transition-state theory's rates, and bonds that break without one a ceiling, from rejoining at every collision. The rates are for 10 Pa of the vapour in 100 Pa of N2, and are forward ones alone, so less is lost where the products rejoin. Surfaces, chains and routes of several steps aren't counted, and can be far faster. Against 5 measured rates of silanes' and aluminium alkyls' eliminations at high pressure, the rates were off by a mean factor of 18.1 in ωB97M-V, 19.8 in PBE0-D3(BJ) and 86.0 in r²SCAN-D4. As free-energy barriers, in ωB97M-V, 8 differences between them of over 0.2 eV (0.68 on average) were 29% off, and 100% had the right sign. So ωB97M-V missed our pass mark (tenfold, with differences under 50% off and 85% right in sign). No transition metal's rate was checked, nor the slowing at low pressure. These rates aren't in the simulation.", "WBr5": {"fastest_at_400_°C": "WBr5 → WBr4 + Br", "log10 of a ceiling on the calculated channels' forward rate per second at 200, 300 and 400 °C": {"ωB97M-V": [-2.6, 0.2, 1.9], "PBE0-D3(BJ)": [-5.3, -1.8, 0.4], "r²SCAN-D4": [-6.3, -2.6, -0.2], "ωB97M(2)": [-5.9, -2.2, 0.1], "CCSD(T)": [-4.8, -1.4, 0.7]}}, "NH3": {"fastest_at_400_°C": "NH3 → NH2 + H", "log10 of a ceiling on the calculated channels' forward rate per second at 200, 300 and 400 °C": {"ωB97M-V": [-38.2, -29.6, -23.6], "PBE0-D3(BJ)": [-36.8, -28.6, -22.7], "r²SCAN-D4": [-36.3, -28.1, -22.3], "ωB97M(2)": [-38.4, -29.8, -23.8], "CCSD(T)": [-37.9, -29.4, -23.5]}}, "H2": {"fastest_at_400_°C": "H2 → 2 H", "log10 of a ceiling on the calculated channels' forward rate per second at 200, 300 and 400 °C": {"ωB97M-V": [-39.8, -31.6, -25.8], "PBE0-D3(BJ)": [-38.0, -30.1, -24.5], "r²SCAN-D4": [-39.4, -31.3, -25.6], "ωB97M(2)": [-39.8, -31.6, -25.8], "CCSD(T)": [-40.2, -31.9, -26.1]}}}}, "simulated_growth": {"about": "Simulated every 25 °C. Growth is the metal's atoms a nm² in the last cycle, and counts from 0.15. It's unlimited, as in chemical vapour deposition, if it's over 30 or if a dose of the precursor by itself still deposits over a quarter as much after 200 to 1,900 s of it, on the shared steps, which lack any traps or routes that this cycle's add. That deposit may then still be changing, by tenfold or more. What one reactant deposits otherwise is named at about that share, and etching is a net loss of the metal. Such rates assume an endless supply of gas. Self-limited growth needn't be saturated, since the cycle may clear the residues that stop a reactant by itself. A window is where growth is self-limited, the metal's share of the deposit is within 9 at.% of the film's, the precursor doesn't go on depositing with its residues, and no foreign solid is named. One is named only if it's favoured at the end of every dose (in unlimited growth, of the precursor's), among the elements and the incomplete set of compounds, nearly all binary, that were calculated. The face also has to hold over one atom a nm² of each of its foreign elements, even if only in whole ligands, so a solid may be favoured within a window too. Of several, the one that gains most for each of its atoms is named, though another may be more stable. All four functionals put every checked deposition from a halide, a carbonyl or RuO4 too far uphill, by about half of its enthalpy's mean size, so a lack of growth, or etching, may be false even where they agree.", "doubt": "Its outcome depends on steps whose tops weren't found. WBr4 (which is assumed to be as volatile as WCl4) leaves as fast as its vapour pressure in the model allows at 150 °C in rev-vdW-DF2; 200 °C in optB88-vdW. That rate is an upper bound, and the pressure can be several powers of ten off, so any etching, onset or end of growth there is unsure. Growth counts as self-limited at 525 °C in rev-vdW-DF2; 575 to 600 °C in r²SCAN+rVV10, though it's unlimited at a lower temperature. Only thresholds tell the two apart, so it may still rise in step with the dose. Up to 400 °C the film is etched as WBr4 (which is assumed to be as volatile as WCl4) in only some functionals (375 to 400 °C in RPBE), so that may be their error. Near or below the simulated amounts of NH* and N*, DFT's layers rebuild the face or react, so their saturation is unsure, and a real face may go on reacting.", "rev-vdW-DF2": {"outcomes": {"50 to 75 °C": "no growth of W", "100 to 175 °C": "no growth of W, with solid W2N favoured", "200 to 375 °C": "no growth of W", "400 to 425 °C": "self-limited growth", "450 to 500 °C": "unlimited growth", "525 °C": "self-limited growth", "550 to 650 °C": "etching"}, "°C": [100, 150, 200, 250, 300, 350, 400], "W in a cycle": [0, 0, 0, 0, 0, 0, 0.15], "W from the precursor alone": [0, 0, 0, 0, 0, 0, 0], "at_375_°C_where_the_cycles_give_no_growth": {"left_on_each_nm2": {"N*": 8.3, "Br*": 7.4}, "most_limiting_step": "WBr* → W* + Br*, in the dose and purge of WBr5. Its barrier on the bare face is 0.23 eV. Made ten times faster both ways, it raises the growth a few cycles later from 0.056 to 0.17, the most of 13 tried that pile up no residue. Over the last 20 of 200 more cycles the mean growth is 0.17 with that haste, and 0.056 without. It makes a bare adatom, which real growth may not need."}}, "r²SCAN+rVV10": {"outcomes": {"50 to 100 °C": "no growth of W", "125 to 200 °C": "no growth of W, with solid W2N favoured", "225 to 425 °C": "no growth of W", "450 to 525 °C": "self-limited growth", "550 °C": "unlimited growth", "575 to 600 °C": "self-limited growth", "625 to 650 °C": "etching"}, "°C": [100, 150, 200, 250, 300, 350, 400], "W in a cycle": [0, 0, 0, 0, 0, 0, 0], "W from the precursor alone": [0, 0, 0, 0, 0, 0, 0], "at_400_°C_where_the_cycles_give_no_growth": {"left_on_each_nm2": {"N*": 8.8, "Br*": 8.6}, "most_limiting_step": "Br* + H* → HBr*, in the dose and purge of H2. Its barrier on the bare face is 2.80 eV. Made ten times faster both ways, it raises the growth a few cycles later from -0.0018 to 0.11, the most of 15 tried that pile up no residue. Over the last 20 of 200 more cycles the mean growth is 0.11 with that haste, and -0.0018 without."}}, "optB88-vdW": {"outcomes": {"50 to 75 °C": "no growth of W", "100 to 225 °C": "no growth of W, with solid W2N favoured", "250 to 475 °C": "no growth of W", "500 to 650 °C": "etching"}, "°C": [100, 150, 200, 250, 300, 350, 400], "W in a cycle": [0, 0, 0, 0, 0, -0.016, -0.018], "W from the precursor alone": [0, 0, 0, 0, 0, 0, -0.069], "at_400_°C_where_the_cycles_give_no_growth": {"left_on_each_nm2": {"N*": 7.8, "Br*": 7.0}, "most_limiting_step": "2 Br* → Br2(g), in the dose and purge of WBr5. Its barrier on the bare face is 5.25 eV. Made ten times faster both ways, it raises the growth a few cycles later from -0.018 to 0.1, the most of 16 tried that pile up no residue. Over the last 20 of 200 more cycles the mean growth is 0.1 with that haste, and -0.018 without."}}, "RPBE": {"outcomes": {"50 to 350 °C": "no growth of W", "375 to 650 °C": "etching"}, "°C": [100, 150, 200, 250, 300, 350, 400], "W in a cycle": [0, 0, 0, -0.0066, -0.021, -0.081, -1.4], "W from the precursor alone": [0, 0, 0, 0, -0.015, -0.1, -1.5], "at_350_°C_where_the_cycles_give_no_growth": {"left_on_each_nm2": {"N*": 7.7, "Br*": 6.6}}}, "rev-vdW-DF2, if every adsorbate crowds every other": {"50 to 250 °C": "no growth of W", "275 to 300 °C": "no growth of W, with solid W2N favoured", "325 to 375 °C": "no growth of W", "400 to 425 °C": "self-limited growth", "450 to 500 °C": "unlimited growth", "525 °C": "no growth of W", "550 to 650 °C": "etching"}, "rev-vdW-DF2, if a metal atom can join or leave the film with one halogen, as at a kink": {"50 to 75 °C": "no growth of W", "100 to 175 °C": "no growth of W, with solid W2N favoured", "200 to 350 °C": "no growth of W", "375 to 425 °C": "self-limited growth", "450 °C": "no growth of W", "475 to 650 °C": "etching"}}, "one_simulated_cycle": {"about": "Cycle 3 of rev-vdW-DF2's simulation at 400 °C, on each nm². Only the largest amounts are given.", "doses": [{"dose": "WBr5", "gases_given_off_less_taken_up": {"WBr5(g)": -1800, "WBr4(g)": 1800, "Br2(g)": 890, "Br(g)": 0.23, "N2(g)": 0.056}, "left_after_its_purge": {"Br*": 8.7, "N*": 7.7}}, {"dose": "NH3", "gases_given_off_less_taken_up": {"H2(g)": 57, "NH3(g)": -38, "N2(g)": 19, "Br2(g)": 0.14, "HBr(g)": 0.0098, "Br(g)": 0.0076}, "left_after_its_purge": {"Br*": 8.4, "N*": 8.2}}, {"dose": "H2", "gases_given_off_less_taken_up": {"HBr(g)": 1.3, "H2(g)": -0.66, "N2(g)": 0.2, "Br2(g)": 0.014}, "left_after_its_purge": {"N*": 7.8, "Br*": 7.0}}]}, "simulated_window_up_to_400_°C": {"rev-vdW-DF2": "400 °C", "r²SCAN+rVV10": "none", "optB88-vdW": "none", "RPBE": "none", "agreement": "The functionals disagree on whether there is one.", "rev-vdW-DF2, if every adsorbate crowds every other": "400 °C", "rev-vdW-DF2, if the steps whose tops weren't found have no barrier": "350 to 400 °C", "rev-vdW-DF2, if a metal atom can join or leave the film with one halogen, as at a kink": "375 to 400 °C"}}